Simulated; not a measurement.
{"formula": "Y3Pt8Zn", "space_group": "R3m", "property": "electric field gradients and quadrupole couplings", "method": {"name": "r²SCAN", "program": "dft", "known_error": "These runs use's own PAW data, which differ from the ground state's."}, "notes": ["The gradients are for atoms at rest. Vzz is the tensor's principal value of largest size. A coupling is the size of eQVzz/h, for the isotope's tabulated quadrupole moment Q (Stone, IAEA, INDC(NDS)-0833, 2021). A site's number counts its element's sites in the structure's order.", "Spin–orbit coupling is left out, which can move the gradients at and beside Pt. In our tests it moved some heavy elements' by next to nothing, and Bi's in Bi₂Se₃ by over half."], "caution": "Some of these results are doubtful; see the notes after them.", "structure": {"cell": {"a": 5.375, "c": 26.29}, "sites": [["Y", "3a", 0, 0, 0], ["Y", "3a", 0, 0, 0.1295], ["Y", "3a", 0, 0, 0.5198], ["Pt", "3a", 0, 0, 0.3187], ["Pt", "3a", 0, 0, 0.8193], ["Pt", "9b", 0.1661, 0.8339, 0.4032], ["Pt", "9b", 0.1681, 0.8319, 0.9023], ["Zn", "3a", 0, 0, 0.6492]], "relaxed_in": "r²SCAN", "starting_structure": "a calculated one from the Alexandria database"}, "values": {"sites": {"Y1": {"Vzz_1e21_V_per_m2": -0.31, "asymmetry": 0.0}, "Y2": {"Vzz_1e21_V_per_m2": 0.81, "asymmetry": 0.0}, "Y3": {"Vzz_1e21_V_per_m2": 4.96, "asymmetry": 0.0}, "Pt1": {"Vzz_1e21_V_per_m2": -27.1, "asymmetry": 0.0, "Vzz_axis": "along c"}, "Pt2": {"Vzz_1e21_V_per_m2": -27.2, "asymmetry": 0.0, "Vzz_axis": "along c"}, "Pt3": {"Vzz_1e21_V_per_m2": -27.1, "asymmetry": 0.11, "Vzz_axis": "at 34° to its shortest bond (to Pt)"}, "Pt4": {"Vzz_1e21_V_per_m2": -29.1, "asymmetry": 0.16, "Vzz_axis": "at 34° to its shortest bond (to Pt)"}, "Zn": {"Vzz_1e21_V_per_m2": -3.32, "asymmetry": 0.0, "isotope": "67Zn", "quadrupole_coupling_size_MHz": 9.79, "highest_NQR_line_MHz": 2.94}}}, "ground_state": {"method": "r²SCAN", "program": "dft", "energy_above_hull_meV_per_atom": 64, "magnetic_order": "none"}, "notes_on_the_results": {"notes": ["By Löwdin's projections in the DFT code, Pt2's d orbitals hold 8.99 electrons, and dxy + dx²−y² − (dxz + dyz)/2 − dz² is +0.12, with z along the axis of Vzz; Pt3's d orbitals hold 9.01 electrons, and dxy + dx²−y² − (dxz + dyz)/2 − dz² is +0.11, with z along the axis of Vzz; Pt4's d orbitals hold 8.98 electrons, and dxy + dx²−y² − (dxz + dyz)/2 − dz² is +0.13, with z along the axis of Vzz. These counts move charge from anions to cations, so they compare only between sites with like neighbours, and to about 0.03 electron. A positive imbalance makes Vzz more positive, but uneven p orbitals, which aren't counted, often outweigh it.", "The gradient at Pt1, Pt2, Pt3 and Pt4 is what is left of large parts that cancel.", "At Y1, Y2, Y3 and Zn, a coarser mesh of k-points may change the gradient by up to a quarter, or by 0.04 × 10²¹ V/m² where it is small.", "We haven't compared a gradient at Pt1, Pt2, Pt3 and Pt4 with measurement, so the known error doesn't cover it."]}, "run_times": {"this_property": ["r²SCAN single point with electric field gradients (12 atoms, 864 k-points): 65 s on 4 vCPUs (Intel Xeon).", "r²SCAN single point with electric field gradients on a coarser k-mesh as a check (12 atoms, 500 k-points): 1.8 min on 4 vCPUs (Intel Xeon).", "r²SCAN single point (12 atoms, 500 k-points): 1.9 min on 4 vCPUs (Intel Xeon).", "Together these used 19 vCPU-minutes."]}}